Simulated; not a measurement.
{"formula": "SrIrIO6", "space_group": "P312", "property": "effective masses", "method": {"name": "r²SCAN without spin–orbit coupling or phonons, as the bare bands' conductivity masses, averaged over each edge's carriers at 300 K", "program": "The DFT code and BoltzTraP2 26.3.1", "known_error": "We have no test on bands as narrow as its holes', whose masses depend strongly on the functional, and whose real carriers often hop as small polarons, while in our tests the electrons' masses of 12 semiconductors were 8% off HSE06's."}, "notes": ["A carrier's mass is the harmonic mean over directions.", "The distance to the next band is the least at one k-point, among the states within 0.1 eV of the edge.", "Spin–orbit coupling on its heavy atoms can change the masses markedly.", "The remaining notes are on the crystal's structure and ground state.", "In our tests on compounds of Rh, Ir, Pd, Pt or Au with oxygen or a halogen, the gap in r²SCAN was typically 30 to 50% narrower than HSE06's, which may itself be too wide.", "With spin–orbit coupling a gap in r²SCAN is usually too narrow, so it needn't be nearer the real one than the gap without."], "structure": {"cell": {"a": 5.273, "c": 5.343}, "sites": [["Sr", "1a", 0, 0, 0], ["Ir", "1d", "1/3", "2/3", 0.5], ["I", "1f", "2/3", "1/3", 0.5], ["O", "6l", 0.3724, 0.011, 0.6993]], "relaxed_in": "r²SCAN", "starting_structure": "a calculated one from the Alexandria database"}, "values": {"electron_mass_mₑ": 1.3, "electron_masses_by_direction_mₑ": {"in the ab plane": 1.7, "along c": 0.92}, "electron_density_of_states_mass_mₑ": 1.3, "effective_density_of_conduction_states_at_300_K_per_cm3": 3.7e+19, "conduction_bottom_at": "Γ", "distance_to_the_next_conduction_band_eV": 2.05, "hole_mass_mₑ": 5.9, "hole_masses_by_direction_mₑ": {"in the ab plane": 4.9, "along c": 10}, "hole_density_of_states_mass_mₑ": 10, "effective_density_of_valence_states_at_300_K_per_cm3": 8.4e+20, "valence_top_at": "M", "distance_to_the_next_valence_band_eV": 0.01}, "ground_state": {"method": "r²SCAN", "program": "dft", "energy_above_hull_meV_per_atom": 65, "magnetic_order": "none"}, "run_times": {"this_property": ["r²SCAN single point with band energies, 2 runs (9 atoms, 81 k-points): 18 s (bands at 65 k-points) and 20 s (bands at 70 k-points) on 4 vCPUs (Intel Xeon).", "r²SCAN single point with band energies, 3 runs (9 atoms, 81 k-points): from 11 s (bands at 320 k-points) to 33 s (bands at 286 k-points) on 16 vCPUs (Intel Xeon), summing to 67 s.", "BoltzTraP2, band interpolation and Boltzmann transport (9 atoms, 3 bands, 381 irreducible k-points): 9 s on 4 vCPUs (AMD EPYC).", "Together these used 21 vCPU-minutes."]}}